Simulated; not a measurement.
{"formula": "RaMn2Cm2O7", "space_group": "I4/mmm", "property": "electric field gradients and quadrupole couplings", "method": {"name": "r²SCAN+U (U = 1.7 eV on Mn)", "program": "dft", "known_error": "In our tests on 74 crystals, none a known magnet or with a U, 83 quadrupole couplings lay typically 10% from the measured ones, but small ones can be far off, and in four salts with nearly degenerate d orbitals Fe's Mössbauer splittings were mostly 1.6 to 3 times too large."}, "notes": ["The gradients are for atoms at rest. Vzz is the tensor's principal value of largest size. A coupling is the size of eQVzz/h, for the isotope's tabulated quadrupole moment Q (Stone, IAEA, INDC(NDS)-0833, 2021). A site's number counts its element's sites in the structure's order.", "Spin–orbit coupling is left out, which can move the gradients at and beside Cm. In our tests it moved some heavy elements' by next to nothing, and Bi's in Bi₂Se₃ by over half.", "We haven't compared a gradient at Ra with measurement, so the known error doesn't cover it.", "The gradients are those of the magnetic state, whose order, uneven filling of the orbitals or slight distortion can give a site a gradient or an asymmetry that the structure's symmetry forbids. Where it makes a site's atoms differ, the largest is given. An NQR line leaves out the hyperfine field of that order, which would split it.", "The remaining notes are on the crystal's structure and ground state.", "Nearly all the compounds of Cm and Ra from which the hull is built are copies of like elements' compounds, so a missing competing phase is likelier than usual.", "r²SCAN+U can choose the wrong magnetic order, or give one to a crystal that really has none."], "caution": "Some of these results are doubtful; see the notes after them.", "values": {"sites": {"Ra": {"Vzz_1e21_V_per_m2": 23.4, "asymmetry": 0.0}, "Mn": {"Vzz_1e21_V_per_m2": 0.74, "asymmetry": 0.0, "Vzz_axis": "along c (towards a neighbouring O)", "isotope": "55Mn", "quadrupole_coupling_size_MHz": 5.94, "highest_NQR_line_MHz": 1.78}, "Cm": {"Vzz_1e21_V_per_m2": null}, "O1": {"Vzz_1e21_V_per_m2": 11.0, "asymmetry": 0.0, "isotope": "17O", "quadrupole_coupling_size_MHz": 6.79, "highest_NQR_line_MHz": 2.04}, "O2": {"Vzz_1e21_V_per_m2": 0.21, "asymmetry": 0.0, "isotope": "17O", "quadrupole_coupling_size_MHz": 0.13, "highest_NQR_line_MHz": 0.039}, "O3": {"Vzz_1e21_V_per_m2": 6.87, "asymmetry": 0.08, "isotope": "17O", "quadrupole_coupling_size_MHz": 4.25, "highest_NQR_line_MHz": 1.27}}}, "structure": {"cell": {"a": 3.944, "c": 20.395}, "sites": [["Ra", "2a", 0, 0, 0], ["Mn", "4e", 0, 0, 0.3977], ["Cm", "4e", 0, 0, 0.1827], ["O", "2b", 0, 0, 0.5], ["O", "4e", 0, 0, 0.293], ["O", "8g", 0, 0.5, 0.1107]], "relaxed_in": "r²SCAN+U (U = 1.7 eV on Mn)", "starting_structure": "a guess, made by putting other elements into another crystal's structure, with its cell estimated from like compounds, by learned potentials and a fit to DFT's volumes"}, "ground_state": {"method": "r²SCAN+U", "program": "dft", "energy_above_hull_meV_per_atom": 21, "magnetic_order": "antiferromagnetic", "kind_of_order_is_decided_in_this_method": false}, "notes_on_the_results": {"notes": ["In 10²¹ V/m², Vzz comes out as −44.7 (asymmetry 0.00) at Cm. That isn't given as a value, since the f shell may be partly filled, and this calculation can't be relied on for which of its orbitals are filled.", "By Löwdin's projections, Mn's d orbitals hold 5.08 electrons, and dxy + dx²−y² − (dxz + dyz)/2 − dz² is −0.09, with z along the axis of Vzz. These counts move charge from anions to cations, so they compare only between sites with like neighbours, and to about 0.03 electron. A positive imbalance makes Vzz more positive, but uneven p orbitals, which aren't counted, often outweigh it.", "At Ra, O1, O2 and O3, a coarser mesh of k-points may change the gradient by up to a quarter, or by 0.04 × 10²¹ V/m² where it is small.", "The remaining notes are on the crystal's structure and ground state.", "The electrons with a U may settle in several states, and this is the lowest that a search found in this cell.", "The crystal comes out as a metal with its U, which suits insulators: a U favours moments, and an order of charges or orbitals that would open a gap can be missed."]}, "run_times": {"this_property": ["r²SCAN+U single point with electric field gradients, 2 runs (24 atoms, spin-polarised): 48 s (324 k-points) and 54 s (576 k-points) on 16 vCPUs (Intel Xeon).", "r²SCAN+U single point (24 atoms, 392 k-points, spin-polarised): 55 s on 16 vCPUs (Intel Xeon).", "Together these used 42 vCPU-minutes."]}}